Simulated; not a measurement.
{"film": "amorphous In–Ga–Zn oxide (In:Ga:Zn = 10:1:1)", "defect": "one added F", "series": "Added F atoms in amorphous In–Ga–Zn oxide (In:Ga:Zn = 10:1:1), from site to site", "method": "Plane-wave PAW DFT in our DFT code, at the one k-point (¼, ¼, ¼) and at the film's own fixed lattice. r²SCAN found the structures, with the middle of a smooth cutoff at 330 eV in the searches and then at 540 eV. HSE06, DD-PBE0 and HISS are single points at those structures, at 510 eV. DD-PBE0 has 1/ε∞ = 0.25 of exact exchange, by the film's calculated ε∞, and HISS is a double range-separated hybrid. An even number of electrons was relaxed without spin, and then tested for a lower magnetic state in r²SCAN, but not in the hybrids. \"HSE06, relaxed\" is no single point, but has each structure converged again in HSE06. At each charge DFT relaxed starting structures about the site. Where a first round of those gave a form of the wanted sort, with an even number of electrons, a learned potential proposed more. The lowest form of that sort was taken, which needn't be the lowest in the cell. Where hops were searched, it then settled, step by step, into any lower minimum that it reaches with its charge kept, either over less than 0.2 eV or, if that minimum is no hop away, by a way no higher than its lowest hop. The film wasn't annealed about it. Only the ion F⁻ was searched, between the film's atoms or in the place of an O that it pushes out. The first starts lay within about 3.5 Å of the chosen O, and were followed wherever they relaxed to. A formation energy has the Fermi level at the same method's conduction edge, counts F from ½F₂ at rest, and has Kumagai and Oba's correction for a charge's images. The edges are from a 2×2×2 mesh through Γ. Electrons that spread over more than a quarter of the atoms are the band's, and give no value. Atoms' charges and spins, lengths and harmonic wavenumbers are r²SCAN's, the last with all but the defect's own atoms held. A free energy adds the ideal gases, those atoms' modes and an O₂'s spin states, less the chosen O's three modes for each O of the film that those atoms include or replace, and no other change in the film's vibrations or edges. To see whether the glass itself had relaxed, each of r²SCAN's forms was undone and relaxed, which can miss a gain. A form one hop away wasn't, and may include one. It's the end of a hop that was recorded, and others may end lower. In, Ga and Zn count as bonded to O, F or N within 2.65, 2.35 and 2.5 Å, and to Cl within 0.35 more. Two anions are bonded within 2.1 Å, or 2.3 with Cl. A metal's count of O leaves out an added O₂. Its bond to O is broken or made if it passes that length by 0.15 Å on both sides. Coordinates are in Å from the middle of the defect's anions, or from the O that has most of a lone hole, as are a form's distances to the chosen site and to other forms. The film's change leaves out any atom that is added or taken out, with its bonds.", "film's_making": "The film is modelled by 7 cubic, periodic and stoichiometric cells of 177 atoms, with no surface and no hydrogen of their own. A learned potential cooled each from a melt, at 30 K/ps from 1,900 to 700 K, at no pressure. Most compositions were cooled more slowly, but those like this one then tend to crystallise. 1 more of this film's cells was dropped for beginning to crystallise. r²SCAN relaxed the cells to zero pressure, though a cube keeps a shear stress of about 1 GPa, and aged them: it put a vacancy (neutral, and +2) or a proton at each O, or a hydride beside each metal atom, relaxed, undid that and relaxed again, and kept any form that was over 0.04 eV lower with no O–O or metal–metal bond. A wider search can still find lower ones. A sputtered or ALD film isn't made so, and its structure may differ.", "known_errors": "At 30 sites of ten such defects in three compositions, r²SCAN's search was repeated with up to twice the starts and other random shakes. Of their 55 forms, 51 kept their energy within 0.05 eV. The other four differed by 0.3 to 0.5 eV (20 to 35% of r²SCAN's mean gap), two each way, so a search can miss a lower form. In cells four times as large, relaxed again in r²SCAN at the lower cutoff and with no new search, 55 formation energies moved by 0.13 eV, and 39 levels by 0.12 (root mean squares; both about 9% of that gap). Those of charged added O, of two holes and of two trapped electrons moved by up to 0.5. At the same structures, 16 r²SCAN levels differed in VASP by 0.04 eV, and 47 formation energies by 0.08 (root mean squares; 3 and 6% of that gap).", "lab_check": "No energy or level of this defect in an amorphous film was compared with a measurement, so those and their trends with composition are unchecked. In crystals, the enthalpies of making ZnF₂ and GaF₃ from their metals' oxides and F₂, with O₂ given off, were compared with measured ones, at 298 K and with r²SCAN's harmonic modes. HSE06's were 2.5% off (0.05 eV for each F; a root mean square), within our bar of 0.2 eV, r²SCAN's and DD-PBE0's 3%, and HISS's 6%. HSE06's gap of amorphous InGaZnO₄ is 21% under measured ones, and DD-PBE0's and HISS's are 8 to 9% over.", "cell": {"atoms": "In60 Ga6 Zn6 O105", "side_Å": 13.43, "film's_density_g/cm³": 6.57}, "site": "cell 7, site 153, an O that was chosen at random, apart from its cell's others", "cell's_gap_eV": {"r²SCAN": 1.16, "HSE06": 2.12, "DD-PBE0": 2.81, "HISS": 3.02, "HSE06, relaxed": 2.11}, "calculated_static_permittivity_in_the_correction": 14.6, "charges": [{"charge": "−1", "starting_structures": "45", "it_is": "a fluoride ion", "its_anions": [{"atom": "F", "its_metals_(and_how_many_O_each_has)": "In at 2.14 Å (5 O), In at 2.52 Å (5 O), In at 2.54 Å (5 O)", "Bader_charge_e": -0.8}], "from_the_chosen_site_Å": 5.54, "film's_change": {"furthest_move": "In by 0.30 Å"}, "atoms_within_3.5_Å_xyz": "F 0.00 0.00 0.00; In -1.68 -1.13 -0.67; In 2.27 -0.45 0.98; In 0.98 2.06 -1.13; O 0.40 1.28 2.43; O 1.88 -1.97 -0.54; O -2.17 0.79 -1.62; O -0.64 2.77 -0.02; O 2.65 0.74 -0.74; O -0.77 -1.44 -2.51; O 1.10 -1.71 2.25; Zn 0.69 -2.94 0.59; O -1.29 -2.85 0.65; O 0.95 1.17 -3.05; O -3.11 -0.97 1.11; Ga -2.48 2.36 -0.68", "its_own_atoms'_wavenumbers_cm⁻¹": [339, 225, 164], "formation_energy_eV": {"r²SCAN": -3.2, "HSE06": -3.11, "DD-PBE0": -3.43, "HISS": -3.78}, "of_which_the_images'_correction_in_r²SCAN_eV": 0.09, "to_add_for_a_free_energy_eV": {"against": "1 bar of F₂", "100 °C": 0.31, "250 °C": 0.42}}], "notes": ["At charge −1, relaxing in HSE06 led to another structure, with a move of 0.6 Å, so that has no value.", "HSE06's relaxation of the perfect film moved an atom by 0.6 Å, so its formation energies may include a change of the film's own."], "note_on_the_runs": "A run of rough relaxations has up to four, with the time of all and the steps of the longest.", "run_times": ["rough r²SCAN relaxations of a search, in our DFT code, 13 runs (177 to 178 atoms): 176 to 1,571 s each on 4 vCPUs (AMD EPYC, Intel Xeon).", "relaxations with a learned potential, and not DFT (178 atoms): 8 s on one shared H100.", "r²SCAN relaxation and single point, in our DFT code (178 atoms): 472 s on 8 vCPUs (AMD EPYC 9755).", "single points in HSE06, DD-PBE0, HISS, with the search for lower states, in our DFT code (178 atoms): 69 s on one H100.", "HSE06 relaxation and single point, in our DFT code (178 atoms): 45 s on one H100.", "r²SCAN force constants by finite differences, in our DFT code, 2 runs (177 to 178 atoms): 220 to 534 s each on 8 vCPUs (AMD EPYC, AMD EPYC 9755).", "the molecule F₂ in each method, with its modes, in our DFT code (2 atoms): 194 s on 8 vCPUs (AMD EPYC 9755).", "rough r²SCAN relaxations of a search, in our DFT code (177 atoms): 9 s on one H200.", "r²SCAN relaxation and single point, in our DFT code (177 atoms): 16 s on one H200.", "single points in HSE06, DD-PBE0, HISS, with the search for lower states, in our DFT code (177 atoms): 48 s on one H200.", "HSE06 relaxation and single point, in our DFT code (177 atoms): 28 s on one H200.", "single points in r²SCAN, HSE06, DD-PBE0, HISS, with the search for lower states, in our DFT code (177 atoms): 148 s on one H200.", "single points in HSE06, with the search for lower states, in our DFT code (177 atoms): 44 s on one H200."]}